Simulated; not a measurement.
{"material": "amorphous SiO₂/largely crystalline HfO₂ with an oxide layer of 75% C and 25% Ag", "family": "dipole layers between amorphous silica and largely crystalline hafnia", "design": {"dopant": "C", "codopant": "Ag", "share": 25}, "added_cations_1e14_per_cm2": {"Ag": 1.81, "C": 5.44}, "method": "Learned potentials made this structure. NEP89 quenched the two films, and PET-MAD relaxed them, and then, with every mass set to 25 u, melted the middle of the stack at 5000 K, held it at 3200 K for 4.5 ps, cooled it to 1400 K in 9 ps and then to 100 K, and relaxed it. r²SCAN at 500 eV (PAW, Γ point, dipole correction) then relaxed it for up to 12 steps, towards 0.12 eV/Å. Atoms tagged 0 stayed where the potentials put them, and those tagged 2 moved as one body. The undoped stacks' and crystalline oxides' values were calculated beforehand in the DFT code, with the same PAW files. A threshold shift is the vacuum step of a blank, which is the same stack with a layer of HfO₂, less this stack's. In trials with C alone, no chain of bonds joined the silica to the hafnia in 12 of 16 cells. The shift of such a cell is that of two separate faces with the oxide between them, and not of a bonded gate stack. About half of the carbon was free CO₂.", "check_against_measurements": "This method missed its check: for six elements, differences between mean shifts were 0.32 V off, where 0.25 was allowed and predicting no change gives 0.44. That supports a large change's direction, and not its size. The other quantities are unchecked. No measured shift was compared for Ag. No measured shift was compared for C.", "limits": "There is no silicon channel, gate metal or fixed charge, and the layer was put at the interface by hand. The potentials have no explicit long-range electrostatics. PET-MAD's energies favour large dipoles more than r²SCAN's do, so it probably exaggerates differences between layers. The slab's free faces can set its gap. The melt's height is fixed by an assumed volume for each oxide, which the added thickness mostly repeats.", "note": "This is one small glass. Its step scatters from glass to glass by 0.6 to 1.2 V, depending on the layer, so only the mean of many is a prediction. A state's shares are as the DFT code divides it among the atoms, and another division would give other shares.", "zero_of_the_shifts": "The blank only adds HfO₂ to HfO₂, which should shift nothing, yet its vacuum step lies 0.26 ± 0.05 V from that of the stack with no layer, for an unknown cause. So the zero of these shifts is unsure by about that much, and those from the blank were mostly more negative than the measured ones.", "threshold_shift_of_all_cells_V": {"mean": -0.97, "standard_error": 0.121, "cells": 117, "mean_from_the_stack_with_no_layer": -0.696}, "r2SCAN": {"vacuum_step_hafnia_less_silica_eV": -2.299, "slab_gap_eV": 2.411, "highest_filled_state_shares": {"O": 0.4, "Si": 0.02, "Hf": 0.0, "C": 0.01, "Ag": 0.58}, "lowest_empty_state_shares": {"O": 0.39, "Si": 0.0, "Hf": 0.61, "C": 0.0, "Ag": 0.0}, "threshold_shift_V": 0.876, "largest_force_left_eV_per_angstrom": 0.352, "dopants": {"Ag": {"effective_coordination_number": 3.02, "oxygen_bond_angstrom": 2.279, "share_of_its_oxygens_on_Si": 0.33, "share_of_its_oxygens_on_Hf": 0.33}, "C": {"effective_coordination_number": 2.41, "oxygen_bond_angstrom": 1.219, "share_of_its_oxygens_on_Si": 0.0, "share_of_its_oxygens_on_Hf": 0.47}}, "Si_O_Si_bridges": 47, "oxygens_on_one_Si": 2, "O_O_bonds": 0}, "structure_from_the_learned_potentials": {"cell_angstrom": [10.5, 10.5, 30.0], "elements": "O O Si O O O O O O Si Si O Si Si Si O O O Si O O O Si O O O Si Si O O Si O O O Si O Si O O Si O O O O O Si O Si O Si Si O O Si Si Si O O O O O Si O O O O Si Si O O O O Hf Hf O Hf O O Hf O Hf O O Hf Hf O Hf O Hf O O O O O O Hf O O O O O Hf O Hf O O Hf Hf O O Hf O O O O O O O O O Hf O O O O Hf O O Hf Hf Hf O O Hf O Hf Hf O O O O O Hf O C C Ag O O Ag O C O O O O O C O O C C O O O", "tags": "100001000111110101000100000111101001000111011101100111001001000100101010111212121111222121222211111122111121212122212122121122121111222222221122111111111111111111111", "positions_angstrom": [[5.289, 4.589, 10.202], [2.27, 1.735, 8.444], [4.449, 5.534, 6.247], [8.019, 7.15, 5.254], [8.524, 3.012, 6.479], [10.002, 5.352, 10.387], [5.318, 6.712, 5.506], [0.569, 9.319, 8.694], [6.514, 10.289, 7.744], [2.958, 0.78, 9.563], [2.115, 7.921, 11.815], [5.718, 8.511, 9.642], [0.612, 2.893, 13.011], [2.11, 0.389, 12.338], [6.81, 8.898, 8.562], [8.326, 2.41, 13.249], [5.598, 1.404, 5.881], [8.321, 9.041, 9.189], [6.651, 0.181, 6.146], [6.735, 7.722, 7.452], [9.37, 0.597, 7.898], [3.668, 0.734, 12.695], [8.494, 4.187, 7.591], [1.124, 5.967, 8.37], [9.398, 8.479, 6.945], [2.342, 7.92, 7.223], [1.857, 1.486, 6.857], [9.561, 3.763, 10.303], [4.409, 1.077, 10.214], [2.104, 6.638, 12.835], [7.326, 2.944, 12.15], [7.057, 4.287, 8.292], [4.135, 5.042, 12.484], [2.818, 5.676, 6.153], [5.484, 4.293, 8.636], [0.004, 3.092, 11.491], [4.62, 2.615, 6.379], [8.17, 0.663, 5.71], [8.886, 5.684, 7.175], [5.204, 8.278, 11.142], [1.728, 9.306, 12.569], [5.846, 6.865, 11.654], [1.88, 10.378, 6.625], [3.596, 8.092, 11.185], [1.915, 3.917, 13.046], [0.936, 5.999, 9.976], [4.791, 5.529, 7.842], [2.555, 5.16, 12.257], [5.588, 9.693, 11.872], [1.972, 9.331, 7.858], [1.638, 6.504, 6.903], [8.081, 3.27, 10.719], [1.125, 1.349, 13.17], [5.519, 5.254, 11.674], [9.27, 1.555, 6.575], [6.573, 7.714, 5.832], [1.078, 7.497, 10.623], [0.367, 1.914, 6.298], [4.869, 4.063, 5.647], [6.094, 1.845, 11.976], [4.868, 2.918, 7.981], [9.285, 6.987, 6.293], [3.149, 9.836, 8.85], [6.629, 4.407, 12.468], [9.59, 3.572, 8.619], [6.321, 9.27, 5.36], [4.984, 0.722, 11.71], [9.541, 9.507, 8.201], [1.891, 0.706, 10.769], [3.066, 2.214, 6.059], [2.131, 5.128, 10.682], [0.346, 6.641, 5.902], [4.878, 4.732, 20.616], [6.731, 1.637, 19.347], [9.856, 1.753, 17.247], [3.074, 0.748, 23.209], [8.632, 2.731, 19.825], [8.324, 9.84, 22.73], [8.072, 9.448, 20.676], [6.573, 7.435, 24.743], [10.028, 1.366, 19.181], [4.033, 1.591, 17.027], [9.471, 9.559, 15.752], [2.897, 1.833, 18.802], [10.074, 5.996, 23.22], [3.07, 4.621, 24.693], [8.328, 3.331, 24.316], [4.78, 1.026, 19.387], [4.826, 8.582, 24.314], [6.629, 0.592, 21.119], [1.326, 7.112, 22.927], [4.823, 1.866, 22.923], [4.825, 7.114, 22.925], [3.072, 9.872, 24.677], [5.021, 5.018, 16.908], [8.13, 4.5, 20.621], [6.316, 3.429, 20.184], [10.069, 5.387, 20.84], [9.314, 7.958, 20.315], [8.329, 5.504, 18.722], [10.073, 7.434, 24.743], [3.074, 5.995, 23.22], [0.879, 2.779, 19.779], [1.564, 4.403, 20.601], [1.408, 0.421, 18.895], [3.373, 3.452, 20.004], [6.573, 5.998, 23.217], [0.135, 3.297, 16.444], [10.078, 2.181, 24.736], [8.244, 0.189, 19.057], [8.324, 8.585, 24.315], [4.755, 5.939, 18.958], [8.329, 4.59, 22.737], [1.328, 1.865, 22.918], [1.32, 9.837, 22.729], [6.619, 5.744, 21.13], [6.576, 9.877, 24.686], [1.536, 5.719, 19.149], [4.83, 9.838, 22.731], [10.079, 4.624, 24.694], [1.484, 9.755, 20.621], [3.074, 2.178, 24.743], [2.94, 0.602, 21.04], [3.057, 8.493, 21.075], [4.82, 4.588, 22.737], [4.824, 3.331, 24.318], [1.183, 7.481, 15.84], [6.575, 4.624, 24.688], [3.067, 7.318, 19.378], [4.718, 9.768, 20.51], [10.286, 6.749, 19.147], [3.145, 5.812, 21.113], [8.323, 7.114, 22.926], [10.076, 0.746, 23.21], [6.574, 2.184, 24.739], [1.324, 8.581, 24.314], [6.574, 0.749, 23.211], [3.077, 7.432, 24.746], [10.074, 9.875, 24.685], [8.326, 1.865, 22.923], [4.074, 8.898, 18.842], [1.198, 8.209, 19.205], [1.327, 3.33, 24.316], [1.324, 4.586, 22.735], [4.422, 5.826, 17.614], [2.12, 8.107, 15.545], [7.2, 1.461, 14.685], [8.919, 8.55, 12.889], [5.515, 0.661, 15.668], [3.51, 3.737, 15.749], [1.9, 2.978, 17.231], [5.261, 1.327, 16.691], [0.037, 3.244, 14.502], [6.241, 1.844, 17.395], [3.46, 6.595, 17.319], [8.292, 4.016, 16.982], [10.134, 0.246, 21.008], [9.398, 8.745, 16.55], [9.294, 7.925, 17.38], [3.028, 8.758, 15.26], [8.821, 4.874, 17.663], [9.205, 9.428, 12.187], [9.496, 10.308, 11.494], [10.084, 5.215, 17.435], [6.36, 8.597, 20.492]]}, "structure_after_r2SCAN": {"cell_angstrom": [10.5, 10.5, 30.0], "elements": "O O Si O O O O O O Si Si O Si Si Si O O O Si O O O Si O O O Si Si O O Si O O O Si O Si O O Si O O O O O Si O Si O Si Si O O Si Si Si O O O O O Si O O O O Si Si O O O O Hf Hf O Hf O O Hf O Hf O O Hf Hf O Hf O Hf O O O O O O Hf O O O O O Hf O Hf O O Hf Hf O O Hf O O O O O O O O O Hf O O O O Hf O O Hf Hf Hf O O Hf O Hf Hf O O O O O Hf O C C Ag O O Ag O C O O O O O C O O C C O O O", "tags": "100001000111110101000100000111101001000111011101100111001001000100101010111212121111222121222211111122111121212122212122121122121111222222221122111111111111111111111", "positions_angstrom": [[5.319, 4.606, 10.204], [2.27, 1.735, 8.444], [4.449, 5.534, 6.247], [8.019, 7.15, 5.254], [8.524, 3.012, 6.479], [10.033, 5.346, 10.409], [5.318, 6.712, 5.506], [0.569, 9.319, 8.694], [6.514, 10.289, 7.744], [2.958, 0.779, 9.555], [2.115, 7.922, 11.82], [5.689, 8.541, 9.622], [0.692, 2.886, 12.816], [2.123, 0.37, 12.324], [6.81, 8.898, 8.562], [8.118, 2.444, 13.468], [5.598, 1.404, 5.881], [8.321, 9.039, 9.193], [6.651, 0.181, 6.146], [6.735, 7.722, 7.452], [9.37, 0.597, 7.898], [3.673, 0.731, 12.658], [8.494, 4.187, 7.591], [1.124, 5.967, 8.37], [9.398, 8.479, 6.945], [2.342, 7.92, 7.223], [1.857, 1.486, 6.857], [9.578, 3.763, 10.281], [4.406, 1.096, 10.191], [2.073, 6.616, 12.815], [7.298, 2.986, 12.234], [7.057, 4.287, 8.292], [4.18, 5.145, 12.457], [2.818, 5.676, 6.153], [5.484, 4.293, 8.636], [0.12, 3.007, 11.306], [4.62, 2.615, 6.379], [8.17, 0.663, 5.71], [8.886, 5.684, 7.175], [5.221, 8.319, 11.138], [1.705, 9.302, 12.57], [5.907, 6.919, 11.621], [1.88, 10.378, 6.625], [3.617, 8.116, 11.244], [2.05, 3.836, 12.889], [0.955, 6.011, 9.97], [4.791, 5.529, 7.842], [2.612, 5.19, 12.2], [5.624, 9.741, 11.846], [1.972, 9.331, 7.858], [1.638, 6.504, 6.903], [8.142, 3.284, 10.837], [1.147, 1.357, 13.154], [5.566, 5.314, 11.654], [9.27, 1.555, 6.575], [6.573, 7.714, 5.832], [1.103, 7.51, 10.606], [0.367, 1.914, 6.298], [4.869, 4.063, 5.647], [6.064, 1.917, 11.927], [4.868, 2.918, 7.981], [9.285, 6.987, 6.293], [3.149, 9.836, 8.85], [6.654, 4.482, 12.483], [9.59, 3.572, 8.619], [6.321, 9.27, 5.36], [4.991, 0.758, 11.68], [9.541, 9.507, 8.201], [1.89, 0.679, 10.758], [3.066, 2.214, 6.059], [2.181, 5.156, 10.635], [0.346, 6.641, 5.902], [3.963, 4.662, 20.106], [5.83, 1.617, 18.864], [9.039, 1.743, 16.688], [2.156, 0.697, 22.689], [7.685, 2.746, 19.177], [7.405, 9.789, 22.21], [7.204, 9.434, 20.16], [5.654, 7.384, 24.224], [9.11, 1.351, 18.622], [3.111, 1.594, 16.537], [8.172, 9.595, 15.375], [2.007, 1.765, 18.339], [9.155, 5.945, 22.7], [2.151, 4.571, 24.174], [7.409, 3.28, 23.797], [3.889, 0.918, 18.866], [3.907, 8.532, 23.794], [5.733, 0.537, 20.611], [0.407, 7.061, 22.408], [3.904, 1.816, 22.403], [3.906, 7.063, 22.406], [2.153, 9.821, 24.157], [4.004, 4.792, 16.441], [7.212, 4.468, 20.097], [5.409, 3.321, 19.864], [9.14, 5.384, 20.365], [8.57, 8.026, 19.889], [7.466, 5.479, 18.204], [9.154, 7.383, 24.223], [2.156, 5.944, 22.7], [-0.128, 2.728, 19.412], [0.645, 4.342, 20.107], [0.484, 0.382, 18.383], [2.448, 3.378, 19.55], [5.655, 5.947, 22.697], [-0.643, 3.332, 15.982], [9.159, 2.13, 24.217], [7.331, 0.17, 18.523], [7.406, 8.535, 23.795], [3.806, 5.81, 18.432], [7.41, 4.539, 22.217], [0.41, 1.815, 22.398], [0.401, 9.787, 22.21], [5.7, 5.704, 20.595], [5.658, 9.827, 24.166], [0.61, 5.671, 18.676], [3.911, 9.788, 22.211], [9.16, 4.573, 24.174], [0.531, 9.7, 20.087], [2.156, 2.127, 24.224], [2.01, 0.544, 20.507], [2.137, 8.457, 20.531], [3.901, 4.537, 22.218], [3.905, 3.28, 23.798], [0.315, 8.083, 15.492], [5.656, 4.574, 24.168], [2.176, 7.244, 18.866], [3.84, 9.676, 19.989], [9.406, 6.74, 18.672], [2.25, 5.77, 20.608], [7.404, 7.064, 22.406], [9.157, 0.696, 22.69], [5.655, 2.133, 24.22], [0.406, 8.531, 23.795], [5.655, 0.698, 22.692], [2.158, 7.381, 24.226], [9.155, 9.825, 24.165], [7.407, 1.815, 22.404], [3.301, 8.739, 18.334], [0.344, 8.173, 18.628], [0.408, 3.28, 23.796], [0.406, 4.536, 22.215], [3.425, 5.651, 17.099], [1.355, 8.612, 15.438], [6.748, 1.436, 14.743], [8.669, 8.72, 12.557], [4.751, 0.692, 15.315], [2.686, 3.572, 15.096], [1.002, 3.009, 16.95], [4.372, 1.397, 16.258], [-0.072, 3.446, 14.117], [5.27, 2.047, 16.983], [2.484, 6.438, 16.793], [7.504, 4.026, 16.432], [9.205, 0.248, 20.493], [8.248, 8.776, 16.172], [8.288, 7.931, 16.987], [2.375, 9.156, 15.39], [7.994, 4.893, 17.134], [9.008, 9.672, 11.982], [9.354, 10.624, 11.412], [9.245, 5.28, 16.918], [5.514, 8.542, 20.022]]}, "run_times": ["melt and quench of 2 cells with the learned potential PET-MAD, 64 runs (165 atoms): 2,186 to 5,695 s each on 4 vCPUs (AMD EPYC, Intel Xeon).", "r²SCAN relaxation, 126 runs (165 atoms): 220 to 1,682 s each on 16 vCPUs (AMD EPYC, Intel Xeon).", "HSE06 single point, 4 runs (165 atoms): 579 to 944 s each on 16 vCPUs (AMD EPYC, Intel Xeon)."]}